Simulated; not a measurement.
{"formula": "Cu2CdSiSe3.583S0.417", "space_group": "Pmn2_1", "property": "random alloy", "of": {"alloy": "Cu2CdSi(Se1-xSx)4", "x": 0.104}, "method": {"name": "r²SCAN on a special quasirandom cell of 96 atoms, at 0 K and without the entropy of mixing; the gap is HSE06's without spin–orbit coupling, self-consistent on one k-point, plus what a dense mesh adds in the end members, and with degenerate band edges averaged", "program": "The DFT code, and icet 4.0 for the arrangement", "known_error": "In our tests on 80 compounds of Cu or Ag, HSE06 missed the measured gap by 0.35 eV on average, and was usually too narrow; in 15 alloys, mostly of tetrahedral semiconductors, its bowing was 0.2 eV off on average."}, "notes": ["The gap with spin–orbit coupling is HSE06's, less the 0.02 eV that the coupling takes from the end members' gaps in r²SCAN, in proportion.", "The distances are means over each shared site's 4 nearest atoms.", "S could take 3 kinds of site, and which it prefers wasn't sought.", "The formation energy is relative to fcc Cu, hcp Cd, diamond Si, trigonal Se and orthorhombic S₈."], "structure": {"cell": {"a": 7.973, "b": 6.769, "c": 6.536}, "sites": [["Cu", "4b", 0.2518, 0.1745, 0], ["Cd", "2a", 0, 0.6519, 0.0055], ["Si", "2a", 0, 0.3215, 0.508], [{"Se": 0.896, "S": 0.104}, "2a", 0, 0.2922, 0.1587], [{"Se": 0.896, "S": 0.104}, "2a", 0, 0.6473, 0.6002], [{"Se": 0.896, "S": 0.104}, "4b", 0.2271, 0.1575, 0.6355]], "relaxed_in": "r²SCAN", "starting_structure": "one between the relaxed Cu2CdSiSe4 and Cu2CdSiS4, both begun in the structure of Cu2CdSiSe4, which is a calculated one from the Materials Project"}, "values": {"band_gap_eV": 1.65, "band_gap_with_spin_orbit_eV": 1.63, "gap_type": "direct", "valence_top_at": "Γ", "conduction_bottom_at": "Γ", "bowing_at_this_x_eV": 0.07, "end_members_gaps_in_this_structure_eV": {"Cu2CdSiSe4": 1.57, "Cu2CdSiS4": 2.34}, "mixing_energy_meV_per_atom": 2.5, "interaction_parameter_eV_per_shared_site": 0.053, "formation_energy_eV_per_atom": -0.489, "density_g_per_cm3": 5.31, "volume_Å3_per_atom": 22.04, "volume_above_vegards_law_percent": 0.0, "mean_nearest_neighbour_distances_Å": {"Cu–Se": 2.42, "Cu–S": 2.29, "Cd–Se": 2.66, "Cd–S": 2.59, "Si–Se": 2.3, "Si–S": 2.16}}, "ground_state": {"method": "r²SCAN", "program": "dft", "energy_above_hull_meV_per_atom": 4}, "notes_on_the_results": {"notes": ["The structure is the supercell's average, in Cu2CdSiSe4's symmetry, and the atoms lie up to 0.20 Å from its sites. A learned potential took the relaxation's first steps, and DFT finished it.", "The Cu₅Si₂S₇ on the hull lies 8 meV per atom below a measured form, which is in space group Cc (COD 2107232)."]}, "run_times": {"this_property": ["r²SCAN single point, 3 runs (16 atoms): from 34 s (120 k-points) to 53 s (128 k-points) on 4 vCPUs (AMD EPYC), summing to 2.1 min.", "r²SCAN relaxation (16 atoms, 54 k-points, 5 steps): 16 s on 16 vCPUs (AMD EPYC).", "r²SCAN single point with band energies (16 atoms, 72 k-points, bands at 93 k-points): 30 s on 16 vCPUs (AMD EPYC).", "r²SCAN single point with band energies (16 atoms, 72 k-points, bands at 4 k-points): 37 s on 4 vCPUs (AMD EPYC).", "The learned potential PET-MAD, first guess at the structure, which DFT may not use (16 atoms): 21 s on 4 vCPUs (Intel Xeon).", "r²SCAN single point, 4 runs (16 atoms): from 32 s (36 k-points, spin-polarised) to 38 s (48 k-points) on 4 vCPUs, summing to 2.3 min.", "r²SCAN relaxation (16 atoms, 36 k-points, 5 steps): 26 s on 4 vCPUs (Intel Xeon).", "r²SCAN relaxation (96 atoms, 2×2×2 k-mesh, 4 steps): 4.1 min on 16 vCPUs (Intel Xeon).", "r²SCAN single point with band energies, 2 runs: 20 s (16 atoms, 36 k-points, bands at 72 k-points) and 43 s (96 atoms, 1 k-point, bands at 2 k-points) on 16 vCPUs (Intel Xeon).", "r²SCAN single point with band energies, 3 runs (16 atoms): from 13 s to 19 s (both of those: 6 k-points, bands at 2 k-points) on 4 vCPUs (Intel Xeon), summing to 51 s.", "The learned potential PET-MAD, relaxations of the shaken end members, with the choice of their supercell (96 atoms): 57 s on 4 vCPUs (AMD EPYC).", "HSE06 single point with band energies, 4 runs (16 atoms, bands at 2 k-points): from 24 s (6 k-points) to 87 s (54 k-points) on 16 vCPUs (Intel Xeon), summing to 3.5 min.", "icet and the learned potential PET-MAD, search for a special quasirandom structure, and its relaxation to start DFT from (96 atoms): 55 s on 4 vCPUs (Intel Xeon).", "r²SCAN+SOC single point with band energies, 2 runs (16 atoms, 6 k-points, bands at 2 k-points): 42 to 61 s each on 4 vCPUs (Intel Xeon).", "HSE06 single point with unfolded bands (96 atoms, 1 k-point, bands at 2 k-points): 30 min on 32 vCPUs (Intel Xeon).", "Together these used 19 vCPU-hours.", "Its runs, timed or not, include those on its pure end members."]}}